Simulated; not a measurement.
{"formula": "LiGdF4", "space_group": "I4_1/a", "property": "the elastic constants, and the bulk, shear and Young's moduli", "method": {"name": "small strains, starting from the crystal as relaxed in PBEsol", "program": "our DFT code", "run_in": "PBEsol", "as_run": ["Our DFT code strained the relaxed crystal, in PBEsol."], "in_general": "The cell is strained slightly along each independent direction, its atoms are relaxed, and the elastic constants are read from the stresses, in the ground state's own method and magnetic order. The moduli are Hill's means for a dense polycrystal at 0 K. They say how a perfect crystal gives at first, and nothing of when it yields or breaks. Our DFT code, VASP or ABINIT gives the forces and stresses, and our own scripts fit the constants to them. Outside our DFT code they also relax the atoms, and they correct VASP's stress for its cutoff."}, "notes": ["Our DFT code strained the relaxed crystal, in PBEsol."], "structure": {"origin_choice": 2, "cell": {"a": 5.211, "c": 10.886}, "sites": [["Li", "4a", 0, 0.25, 0.125], ["Gd", "4b", 0, 0.25, 0.625], ["F", "16f", 0.1623, 0.0296, 0.7943]], "relaxed_in": "PBEsol", "starting_structure": "a calculated one, made by putting other elements into a structure from the Materials Project or the Crystallography Open Database and relaxing it with the learned potential PET-OMat"}, "values": {"bulk_modulus_in_GPa": 81, "shear_modulus_in_GPa": 30, "Young's_modulus_in_GPa": 81}, "notes_on_the_results": {"notes": ["Elastic constants in GPa (atoms relaxed under strains of about 1%, x along a and y in the plane of a and b): C₁₁ = 113, C₁₂ = 53.9, C₁₃ = 62.1, C₃₃ = 154, C₄₄ = 36.2, C₆₆ = 22.8, C₁₆ = 10.8.", "A polycrystal, by Hill's mean: bulk modulus 80.6 GPa, shear modulus 30.4 GPa, Young's modulus 81.1 GPa, Poisson's ratio 0.33."]}, "run_times": {"this_calculation": ["Our DFT code, PBEsol relaxation in a fixed cell for the elastic constants, 5 runs (12 atoms, 128 k-points, spin-polarised): from 11 s to 18 s (both of those: 4 steps) on 16 vCPUs (AMD EPYC), summing to 73 s."]}}